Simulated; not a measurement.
{"formula": "AgHgAsS3", "space_group": "Cc", "property": "Raman spectrum", "method": {"name": "harmonic modes at Γ, from force constants, Born charges and Raman tensors by perturbation theory in r²SCAN, with Placzek's formula for a powder's areas at 532 nm and 300 K, off resonance", "program": "The DFT code, with our own scripts for the modes, their symmetries and their areas", "known_error": "In our tests on 40 insulators, half of 110 measured Raman lines were met within 1.4%, and nine in ten within 7%; the line of largest area was the one that is measured strongest in 8 of 10 crystals (whose spectra we took from memory), and no efficiency was set against a measured one."}, "notes": ["Strongest means of largest area. Widths aren't calculated, and a narrow line may stand taller.", "Only a few kinds of bond are examined in naming a mode's motion, so it may also stretch others.", "Polar modes are given at their transverse frequencies, with only the Raman area that is scattered within about 15 cm⁻¹ of those. Their longitudinal and oblique waves scatter at other frequencies, and are left out of the lines, the total and the shares.", "Stability away from Γ wasn't calculated.", "The values leave out spin–orbit coupling.", "The remaining notes are on the crystal's structure and ground state.", "r²SCAN puts Cu's and Ag's filled d levels too high, so such a compound's gap is typically 0.6 to 1.1 eV too narrow, and can close."], "caution": "Some of these results are doubtful; see the notes after them.", "values": {"lines_allowed_by_symmetry": 33, "strongest_line_cm-1": 228, "strongest_line_percent_of_area": 18, "strongest_line_efficiency_1e-9_per_cm_per_sr": 4000, "total_efficiency_1e-9_per_cm_per_sr": 22000, "lines": [{"frequency_cm-1": 26, "symmetry": "A′", "area_percent_of_strongest": null, "kinetic_energy_and_motion": "Hg 50%, Ag 31%"}, {"frequency_cm-1": 29, "symmetry": "A″", "area_percent_of_strongest": null, "kinetic_energy_and_motion": "Hg 71%, Ag 23%"}, {"frequency_cm-1": 34, "symmetry": "A′", "area_percent_of_strongest": null, "kinetic_energy_and_motion": "Ag 48%, Hg 40%"}, {"frequency_cm-1": 35, "symmetry": "A″", "area_percent_of_strongest": null, "kinetic_energy_and_motion": "Hg 75%, Ag 19%"}, {"frequency_cm-1": 44, "symmetry": "A′", "area_percent_of_strongest": null, "kinetic_energy_and_motion": "Ag 53%, Hg 44%"}, {"frequency_cm-1": 49, "symmetry": "A″", "area_percent_of_strongest": null, "kinetic_energy_and_motion": "Ag 70%"}, {"frequency_cm-1": 56, "symmetry": "A′", "area_percent_of_strongest": 6, "kinetic_energy_and_motion": "Ag 51%, Hg 29%, S 16%"}, {"frequency_cm-1": 57, "symmetry": "A″", "area_percent_of_strongest": 4, "kinetic_energy_and_motion": "Ag 56%, Hg 37%"}, {"frequency_cm-1": 67, "symmetry": "A″", "area_percent_of_strongest": 2, "kinetic_energy_and_motion": "Ag 39%, As 27%, Hg 17%"}, {"frequency_cm-1": 80, "symmetry": "A″", "area_percent_of_strongest": 7, "kinetic_energy_and_motion": "As 45%, S 26%, Hg 22%"}, {"frequency_cm-1": 89, "symmetry": "A′", "area_percent_of_strongest": 20, "kinetic_energy_and_motion": "As 31%, Ag 29%, S 27%"}, {"frequency_cm-1": 99, "symmetry": "A′", "area_percent_of_strongest": 42, "kinetic_energy_and_motion": "As 48%, S 33%"}, {"frequency_cm-1": 114, "symmetry": "A″", "area_percent_of_strongest": "<1", "kinetic_energy_and_motion": "As 38%, Ag 35%, S 27%"}, {"frequency_cm-1": 123, "symmetry": "A′", "area_percent_of_strongest": 17, "kinetic_energy_and_motion": "As 45%, S 28%, Hg 24%"}, {"frequency_cm-1": 132, "symmetry": "A″", "area_percent_of_strongest": 18, "kinetic_energy_and_motion": "As 53%, S 43%"}, {"frequency_cm-1": 161, "symmetry": "A′", "area_percent_of_strongest": 2, "kinetic_energy_and_motion": "S 90%"}, {"frequency_cm-1": 164, "symmetry": "A″", "area_percent_of_strongest": 6, "kinetic_energy_and_motion": "S 73%"}, {"frequency_cm-1": 171, "symmetry": "A′", "area_percent_of_strongest": 41, "kinetic_energy_and_motion": "S 73%, As 20%"}, {"frequency_cm-1": 191, "symmetry": "A″", "area_percent_of_strongest": 3, "kinetic_energy_and_motion": "S 90%"}, {"frequency_cm-1": 221, "symmetry": "A″", "area_percent_of_strongest": 31, "kinetic_energy_and_motion": "S 80%"}, {"frequency_cm-1": 222, "symmetry": "A′", "area_percent_of_strongest": 100, "kinetic_energy_and_motion": "S 86%"}, {"frequency_cm-1": 228, "symmetry": "A′", "area_percent_of_strongest": 100, "kinetic_energy_and_motion": "S 96%"}, {"frequency_cm-1": 244, "symmetry": "A″", "area_percent_of_strongest": 11, "kinetic_energy_and_motion": "S 91%"}, {"frequency_cm-1": 256, "symmetry": "A′", "area_percent_of_strongest": 11, "kinetic_energy_and_motion": "S 80%"}, {"frequency_cm-1": 265, "symmetry": "A″", "area_percent_of_strongest": 3, "kinetic_energy_and_motion": "S 82%"}, {"frequency_cm-1": 295, "symmetry": "A′", "area_percent_of_strongest": 3, "kinetic_energy_and_motion": "S 87%"}, {"frequency_cm-1": 297, "symmetry": "A″", "area_percent_of_strongest": 26, "kinetic_energy_and_motion": "S 89%"}, {"frequency_cm-1": 300, "symmetry": "A′", "area_percent_of_strongest": 10, "kinetic_energy_and_motion": "S 72%, As 28%; stretches As–S"}, {"frequency_cm-1": 314, "symmetry": "A″", "area_percent_of_strongest": 8, "kinetic_energy_and_motion": "S 86%; stretches As–S"}, {"frequency_cm-1": 327, "symmetry": "A′", "area_percent_of_strongest": 11, "kinetic_energy_and_motion": "S 74%, As 26%; stretches As–S"}, {"frequency_cm-1": 331, "symmetry": "A″", "area_percent_of_strongest": 7, "kinetic_energy_and_motion": "S 74%, As 25%; stretches As–S"}, {"frequency_cm-1": 362, "symmetry": "A′", "area_percent_of_strongest": 55, "kinetic_energy_and_motion": "S 78%, As 22%; stretches As–S"}, {"frequency_cm-1": 368, "symmetry": "A″", "area_percent_of_strongest": 8, "kinetic_energy_and_motion": "S 77%, As 22%; stretches As–S"}], "optical_modes_by_where_symmetry_allows_them": {"Raman and infrared": "16A′ + 17A″"}, "mean_electronic_permittivity": 8.17}, "structure": {"cell": {"a": 6.701, "b": 11.339, "c": 7.848, "beta": 114.13}, "sites": [["Ag", "4a", 0, 0.0195, 0], ["Hg", "4a", 0.0231, 0.3189, 0.5332], ["As", "4a", 0.0278, 0.3528, 0.0485], ["S", "4a", 0.3953, 0.375, 0.1936], ["S", "4a", 0.4268, 0.0093, 0.1742], ["S", "4a", 0.469, 0.2855, 0.7377]], "relaxed_in": "r²SCAN", "starting_structure": "a measured one from the Crystallography Open Database"}, "ground_state": {"method": "r²SCAN", "program": "dft", "energy_above_hull_meV_per_atom": 4, "magnetic_order": "none"}, "notes_on_the_results": {"notes": ["Its lines under 50 cm⁻¹ aren't counted among the strongest, in the shares or in the efficiencies. They lie close to the laser's own line, and their areas go nearly as the inverse square of an unsure frequency. As calculated, and in percent of the strongest line above 50 cm⁻¹, those areas are 50 at 26, 19 at 29, 56 at 34, 30 at 35, 19 at 44 and 9 at 49 cm⁻¹.", "The line at 222 cm⁻¹ is 100% as strong as the strongest, so a small error could make them change places.", "In the vibration at 228 cm⁻¹, with the largest move of an atom taken as 0.1 Å, the first-order changes of length include −0.04 to +0.08 Å for Hg–S (2.45 to 2.84 Å long, and changing most at 2.84) and −0.07 to +0.04 Å for Ag–S (2.51 to 2.95 Å long, and changing most at 2.52).", "For the three strongest lines above 50 cm⁻¹, the sites with at least 15% of the kinetic energy are: S1 (52%), S2 (23%) and S3 (21%) in the A′ line at 228 cm⁻¹; S3 (45%), S2 (25%) and S1 (16%) in the A′ line at 222 cm⁻¹; S2 (44%), S1 (31%) and As (22%) in the A′ line at 362 cm⁻¹. An element's sites are numbered in the structure's order.", "With a least direct gap of only 1.58 eV in r²SCAN, the Raman strengths are rough, and in our test a gap of 1.2 eV gave ZnO the wrong strongest line. They grow fast as a gap narrows, so any error in the gap shows in them, and a laser of 2.33 eV that is near the real gap, or above it, gives other strengths, by resonance."]}, "run_times": {"this_property": ["r²SCAN DFPT Γ-point phonons, permittivity and Born charges with their ground state (12 atoms, 63 k-points, further k-points of its own for the field's response): 95 s on 16 vCPUs (AMD EPYC).", "r²SCAN DFPT Γ-point phonons with their ground state (12 atoms, 216 k-points): 1.8 min on 16 vCPUs (AMD EPYC).", "r²SCAN DFPT Raman tensors and χ⁽²⁾ with their ground state (12 atoms, 48 k-points, 5×5×5 k-mesh for the density and further k-points of its own for the field's response): 9.1 min on 16 vCPUs (Intel Xeon).", "Together these used 3.3 vCPU-hours."]}}